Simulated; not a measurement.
{"formula": "Sc2Ir4AlSi3", "space_group": "P-4m2", "property": "optical response and colour of a metal", "method": {"name": "r²SCAN", "program": "dft", "known_error": "In our tests on 21 metals, its reflectance near 633 nm missed the measured one by 4 percentage points in the median, but by 19 to 28 in copper, TiN and AuAl₂, and in an earlier test by 38 in VN."}, "notes": ["The spectrum is that of independent particles, without local fields or spin–orbit coupling. The free electrons' damping isn't calculated, but taken as 0.1 eV. The transitions between bands are smeared by 0.1 eV, and their lifetimes, which would smooth peaks and dips, are left out.", "A reflectance is a flat surface's at normal incidence, and the colour is that of its mirror reflection in daylight. They and ε are means over polarisations. The film is free-standing and has that mean ε, and the sunlight is AM1.5G. The sphere is far smaller than the wavelength, and a value for a range is a mean over photon energy. The dip is the lowest clear local minimum from 390 to 750 nm, and its place is only rough.", "The lowest plasmon is taken as the first energy at which ε₁ rises through zero with an ε₂ under 2, or under 5 if that zero is sharp. The strongest peak of energy loss can lie far higher. Over 8 eV ε₁ often grazes zero, so the plasmon can be many eV wide, and another zero could have counted. Its energy hasn't been tested against measurement."], "structure": {"cell": {"a": 3.999, "c": 10.011}, "sites": [["Sc", "2g", 0, 0.5, 0.2447], ["Ir", "1a", 0, 0, 0], ["Ir", "1b", 0.5, 0.5, 0], ["Ir", "2g", 0, 0.5, 0.6404], ["Al", "1c", 0.5, 0.5, 0.5], ["Si", "1d", 0, 0, 0.5], ["Si", "2g", 0, 0.5, 0.8704]], "relaxed_in": "r²SCAN", "starting_structure": "a calculated one from the Alexandria database"}, "values": {"unscreened_plasma_energy_of_free_electrons_eV": 3.91, "least_unscreened_plasma_energy_over_polarisations_eV": 3.14, "polarisation_of_plasmon_and_onset": "across c", "lowest_plasmon_eV": 20.57, "interband_onset_eV": null, "reflectance_percent": {"450 nm": 49, "550 nm": 46, "633 nm": 51, "650 nm": 50}, "permittivity_at_633_nm": {"ε1": 2.5, "ε2": 16}, "dip_in_reflectance": {"wavelength_nm": 560, "reflectance_percent": 46}, "interband_ε2": {"0.5 eV": 56, "0.75 eV": 41, "1 eV": 32, "1.25 eV": 22, "1.5 eV": 19, "2 eV": 16, "3 eV": 16, "5 eV": 7.1}, "colour_CIELAB": {"L*": 74, "a*": 3, "b*": -2, "C*": 4}, "sunlight_absorbed_by_an_opaque_piece_percent": 45, "daylight_through_a_10_nm_film_percent": 28, "width_of_hyperbolic_range_eV": 0.0, "absorption_of_a_small_sphere_in_water_um2_per_um3": {"400 to 700 nm": 14, "700 to 1350 nm": 6.3}, "mean_interband_ε2_from_800_to_2500_nm": 32}, "ground_state": {"method": "r²SCAN", "program": "dft", "energy_above_hull_meV_per_atom": 84, "magnetic_order": "none"}, "notes_on_the_results": {"notes": ["The free electrons' plasma energy is 3.91 eV (4.2 across c and 3.1 along c). The plasmon is given for light polarised across c, where the crystal conducts best. That polarisation's ε₁ first rises through zero at 1.17 eV, but with an ε₂ of 15 that is too damped to count as a plasmon. The lowest zero that is sharp, or has little loss, is the plasmon at 20.57 eV.", "For light polarised across c, the ε₂ of the transitions between bands is already over 1 at 0.3 eV, the lowest energy that is looked at, so no onset is given. A clear window, in which it stays under 1 just above the plasmon, is looked for only where the plasmon lies under 5 eV.", "At 633 nm, by axis, ε is 6.9 + 17i across c and −6.3 + 14i along c. Depending on the polarisation, it reflects 47% across c and 59% along c, a contrast of 12 points.", "The absorption of a small sphere of it in water has no strong, clear peak between 0.5 and 5 eV, but rises to 60 μm² per μm³ by 5 eV. The sphere's plasmon needs ε₁ near −3.5 and a small ε₂.", "From 3.44 eV to 4.55 eV, ε₁ is negative for one polarisation and positive for another, and that is the widest of several such stretches. But to count as hyperbolic it has to be larger in size than ε₂ in both, and no such range is 0.05 eV wide. Within that stretch it comes nearest at 4.36 eV, where ε is 2.8 + 10i across c and −2.7 + 10i along c."]}, "run_times": {"this_property": ["r²SCAN single point with independent-particle optics (10 atoms, 384 k-points, 192-point k-mesh for the optics, 135 bands, k·p interpolation between the k-points): 85 s on 4 vCPUs (Intel Xeon)."]}}